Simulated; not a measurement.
{"formula": "GaTe", "space_group": "C2/m", "property": "relaxed structure and ground state", "method": {"name": "PBE", "program": "dft", "in_general": "The crystal is relaxed with density functional theory in a plane-wave PAW code, using PBE, a GGA functional, with spin. DFT starts from a learned potential's guess (PET-MAD or PET-OMat) where that lies near the starting structure, and from the starting structure too where the guess goes far. A few collinear magnetic orders are tried wherever a moment survives, and the relaxation keeps the starting symmetry unless such an order lowers it. All this is at 0 K, for perfectly ordered crystals, without zero-point energy, spin–orbit coupling, a Hubbard U or long-range dispersion forces.", "caveats": ["Spin–orbit coupling, which is left out, may narrow this gap. In our tests on 257 tellurides, pooled over methods from PBE and r²SCAN to hybrids and G₀W₀, it took 0.2 eV off the gap in the median, and up to 0.6."]}, "structure": {"cell": {"a": 18.996, "b": 4.14, "c": 11.141, "beta": 109.45}, "sites": [["Ga", "4i", 0.0619, 0, 0.0844], ["Ga", "4i", 0.2651, 0, 0.6942], ["Ga", "4i", 0.3592, 0, 0.5869], ["Te", "4i", 0.0468, 0, 0.3192], ["Te", "4i", 0.3307, 0, 0.3341], ["Te", "4i", 0.3515, 0, 0.9407]], "relaxed_in": "PBE", "starting_structure": "a measured one from the Crystallography Open Database", "before_relaxation": {"space_group": "C2/m", "cell": {"a": 17.404, "b": 4.077, "c": 10.458, "beta": 104.44}, "sites": [["Ga", "4i", 0.0632, 0, 0.0827], ["Ga", "4i", 0.2589, 0, 0.6994], ["Ga", "4i", 0.3626, 0, 0.5809], ["Te", "4i", 0.0403, 0, 0.3274], ["Te", "4i", 0.3417, 0, 0.3223], ["Te", "4i", 0.3434, 0, 0.9487]]}}, "values": {"volume_Å3_per_atom": 34.43, "density_g_per_cm3": 4.76, "formation_energy_eV_per_atom": -0.372, "band_gap_eV": 1.25, "least_direct_gap_eV": 1.28, "magnetic_order": "none"}, "measured": ["Measured at an unlisted temperature: a = 17.404 Å, b = 4.077 Å, c = 10.458 Å and β = 104.44° (Julien-Pouzol et al., Acta Crystallographica B 35, 2848, 1979; COD 2107252). The relaxed volume is 15.0% larger. In the measured cell, the relaxed fractional coordinates put every atom within 0.26 Å of its measured place."], "notes_on_the_results": {"notes": ["Relaxed GaTe: space group C2/m, 12 atoms in the primitive cell, 34.43 Å³ per atom, 4.76 g/cm³", "Neighbours: Ga1 has 1 Ga at 2.47 Å and 3 Te at 2.72 Å [GaTe₃, with angles of 99 and 111°]. Ga2 has 1 Ga at 2.46 Å and 3 Te (1 at 2.69 and 2 at 2.70 Å) [GaTe₃, with angles of 100 and 106°]. Ga3 has 1 Ga at 2.46 Å and 3 Te (1 at 2.69 and 2 at 2.71 Å) [GaTe₃, with angles of 100 and 106°]. Te1 has 3 Ga (2 at 2.71 and 1 at 2.72 Å). Te2 has 3 Ga (1 at 2.69 and 2 at 2.70 Å). Te3 has 3 Ga (1 at 2.69 and 2 at 2.72 Å).", "The strongest bonds, judged by their lengths, form layers, and the shortest contact between those is Te–Te at 4.53 Å.", "DFT ends in this structure both from the starting structure and from a learned potential's guess.", "Formation energy: −0.372 eV per atom, from α-Ga (space group Cmce) and trigonal Te (space group P3_121).", "Magnetism: no moments survive from a start with parallel spins.", "Band gap (PBE): 1.25 eV, indirect, from a point near k = (0.84, 0.01, 0.02) to a point near k = (1.02, 0, −0.38). At their nearest, the two edges' k-points lie 0.23 Å⁻¹ apart. The least direct gap is 1.28 eV, at a point near k = (1.01, 0, −0.33). Spin–orbit coupling, which is left out, may narrow this gap. In our tests on 257 tellurides, pooled over methods from PBE and r²SCAN to hybrids and G₀W₀, it took 0.2 eV off the gap in the median, and up to 0.6. Here k is in the reciprocal axes of the conventional cell."]}, "run_times": {"this_calculation": ["PBE single point, 2 runs (12 atoms, 36 k-points, spin-polarised): 20 s each on 4 vCPUs (Intel Xeon).", "PBE relaxation, 3 runs (12 atoms): from 19 s (20 k-points, 3 steps) to 82 s (36 k-points, 15 steps) on 4 vCPUs, summing to 2.2 min.", "PBE relaxation (12 atoms, 108 k-points, 3 steps): 20 s on 16 vCPUs (Intel Xeon).", "PBE single point with band energies, 5 runs (12 atoms, 24 k-points): from 11 s (bands at 11 k-points) to 40 s (bands at 33 k-points) on 4 vCPUs (Intel Xeon), summing to 2.0 min.", "Together these used 25 vCPU-minutes."]}}